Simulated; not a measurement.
{"formula": "Cu3NbSe2S2", "space_group": "Cmm2", "property": "band gap's change with temperature", "method": {"name": "the non-adiabatic theory of Allen, Heine and Cardona, with r²SCAN's electrons and harmonic phonons from displaced atoms in a supercell, and a learned potential's thermal expansion", "program": "VASP 6.6.1, with our DFT code for the Born charges, the electronic permittivity and the expansion's effect on the gap; UPET 0.3.1 for the learned potentials; phonopy 4.13.0 to test the phonons; and our own scripts for the force constants, the longest polar waves, Fröhlich's estimate and the expansion", "known_error": "In our tests on tetrahedral group IV, III–V and II–VI semiconductors, 12 slopes near 300 K were typically 12% off measurement, mostly too gentle, and 15 zero-point shifts 40% off (most against the values in Miglio et al., arXiv:2011.12765), mostly too large in size, but other crystals may err far more: in LiH the method missed nearly all of the gap's measured fall from 0 to 300 K."}, "notes": ["Each shift, and each change of the cell, is from the static crystal, whose atoms are at rest. A band edge's shift is positive upward in energy. The edges' wave vectors are the ground state's, and a real or warm crystal may order its valleys otherwise. Excitons, spin–orbit coupling and the phonons' anharmonicity are left out.", "The thermal expansion is by the quasi-harmonic approximation to first order, in the learned potential PET-OMAD, on a structure that the potential relaxed and DFT didn't. Its strains are put on the cell that is given, and DFT gives their effect on the gap.", "Such potentials' expansions are typically 10 to 20% off measurement, and sometimes far more, and they often err on which axis expands more.", "The phonons were calculated in one supercell, of 64 atoms and with one wave vector for its electrons, and interpolated to a mesh of 16×16×16, with a correction for longer polar waves.", "The real gap of some compounds of Cu widens with warming. If this is such a crystal, even the slope's sign may be wrong. After our tests, and with our DFT code, this method gave PbTe +0.03 meV/K in all and −0.08 at a fixed lattice, against a measured +0.3 to +0.5 (quoted in arXiv:1809.02643).", "Fröhlich's binding, αħω, is what the field of the polar phonons alone would give a carrier at its band edge, and is only for comparison. Its mass is the square of the mean of √m over directions and over the edge's bands, a polar phonon's energy from the edge.", "A band edge's k is in the reciprocal vectors of the cell that is given.", "The gap at 300 K is the ground state's gap plus the shift, so it has that gap's error.", "The remaining notes are on the crystal's structure and ground state.", "r²SCAN puts Cu's and Ag's filled d levels too high, so such a compound's gap is typically 0.6 to 1.1 eV too narrow, and can close."], "caution": "Some of these results are doubtful; see the notes after them.", "values": {"slope_at_300_K_meV_per_K": -0.22, "zero_point_shift_meV": -33, "shift_at_300_K_meV": -79, "change_from_0_to_300_K_meV": -46, "band_gap_at_300_K_in_r²SCAN_eV": 1.55, "by_vibrations_at_a_fixed_lattice": {"slope_at_300_K_meV_per_K": -0.24, "zero_point_shift_meV": -37, "shift_at_300_K_meV": -88}, "by_thermal_expansion": {"slope_at_300_K_meV_per_K": 0.03, "zero_point_shift_meV": 4, "shift_at_300_K_meV": 10}, "valence_edge_at_a_fixed_lattice": {"at": "the zone-boundary point k = (0, 1, 0.5)", "slope_at_300_K_meV_per_K": 0.08, "zero_point_shift_meV": 12, "shift_at_300_K_meV": 29}, "conduction_edge_at_a_fixed_lattice": {"at": "the zone-boundary point k = (0, 0, 0.5)", "slope_at_300_K_meV_per_K": -0.16, "zero_point_shift_meV": -25, "shift_at_300_K_meV": -59}, "frohlich_coupling": {"hole": 0.11, "electron": 0.13}, "frohlich_binding_meV": {"hole": 4, "electron": 5}, "frohlich_mass_m_e": {"hole": 0.78, "electron": 1.2}, "mean_electronic_permittivity": 6.6, "mean_static_permittivity": 6.9, "mean_polar_phonon_meV": 42, "mean_phonon_meV": 23, "rms_displacement_along_one_axis_pm": {"S": {"0 K": 5.0, "300 K": 9.9}, "Cu": {"0 K": 5.1, "300 K": 12.0}, "Se": {"0 K": 4.3, "300 K": 10.0}, "Nb": {"0 K": 3.4, "300 K": 7.8}}, "volume_change_in_a_learned_potential_percent": {"0 K": 0.53, "300 K": 1.26}, "axes_change_at_300_K_in_a_learned_potential_percent": {"a": 0.5, "b": 0.29, "c": 0.47}}, "structure": {"cell": {"a": 7.763, "b": 8.004, "c": 5.568}, "sites": [["Cu", "2a", 0, 0, 0], ["Cu", "4c", 0.25, 0.25, 0.4815], ["Nb", "2a", 0, 0, 0.4952], ["Se", "4d", 0.2585, 0, 0.7445], ["S", "4e", 0, 0.2344, 0.2519]], "relaxed_in": "r²SCAN", "starting_structure": "a calculated one from the Materials Project"}, "ground_state": {"method": "r²SCAN", "program": "our DFT code", "energy_above_hull_meV_per_atom": 0, "band_gap_eV": 1.63, "magnetic_order": "none"}, "notes_on_the_results": {"notes": ["A second learned potential, PET-MAD, gives its own expansion, likewise of a structure that it relaxed, which moves the gap by +2 meV at 0 K and +4 meV at 300 K, with a slope of +0.008 meV/K.", "Halving that mesh moves the shifts at 0 and 300 K by 1 and 1 meV, and the slope by 0.01 meV/K.", "Another valley lies close to the conduction edge, and may shift differently.", "In VASP's runs for the vibrations, the gap between the wave vectors of the ground state's edges is 1.63 eV before any shift."]}, "run_times": {"this_property": ["Our DFT code, r²SCAN single point, 8 runs (8 atoms): from 12 s (96 k-points) to 17 s (240 k-points) on 4 vCPUs (AMD EPYC), summing to 2.0 min.", "Our DFT code, r²SCAN DFPT permittivity and Born charges with their ground state (8 atoms, 96 k-points, further k-points of its own for the field's response): 21 s on 16 vCPUs (AMD EPYC).", "The learned potential PET-OMAD, relaxation, and quasi-harmonic phonons in supercells (8-atom unit cell): 2.2 min on 4 vCPUs (AMD EPYC).", "Our DFT code, r²SCAN single point with band energies, 12 runs (8 atoms, 48 k-points): from 7 s (bands at 5 k-points) to 16 s (bands at 48 k-points) on 4 vCPUs (AMD EPYC), summing to 2.3 min.", "The learned potential PET-MAD, relaxation, and quasi-harmonic phonons in supercells (8-atom unit cell): 2.2 min on 4 vCPUs (AMD EPYC)."]}}